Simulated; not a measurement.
{"formula": "LaCuZnIn", "space_group": "F-43m", "property": "plasma frequency and Fermi velocity", "method": {"name": "r²SCAN", "program": "The DFT code and BoltzTraP2 26.3.1", "known_error": "In our tests on 28 metals, its plasma frequencies missed the measured ones by 13% in the median and were mostly too high, most of all in the magnets Fe and FeSn, at 1.7 and 2.6 times the measured."}, "notes": ["BoltzTraP2 interpolated the bands from 220 irreducible k-points. The sums over the Fermi surface are at 300 K, without spin–orbit coupling. The plasma frequency is Drude's, unscreened. All electrons are taken to have one mean free path λ, which isn't calculated. Correlations that make electrons heavier are left out."], "structure": {"cell": {"a": 6.94}, "sites": [["La", "4a", 0, 0, 0], ["Cu", "4c", 0.25, 0.25, 0.25], ["Zn", "4d", 0.75, 0.75, 0.75], ["In", "4b", 0.5, 0.5, 0.5]], "relaxed_in": "r²SCAN", "starting_structure": "a calculated one from the Alexandria database"}, "values": {"plasma_frequency_eV": 5.63, "rms_fermi_velocity_1e5_m_per_s": 8.35, "resistivity_times_mean_free_path_1e-16_ohm_m2": 13.0}, "ground_state": {"method": "r²SCAN", "program": "dft", "energy_above_hull_meV_per_atom": 97, "magnetic_order": "none"}, "notes_on_the_results": {"notes": ["On their own k-mesh, these sums have 0.36 states per eV and atom at the Fermi level."]}, "run_times": {"this_property": ["r²SCAN single point with band energies, 5 runs (4 atoms, 8×8×8 k-mesh): from 9 s (bands at 45 k-points) to 21 s (bands at 320 k-points) on 4 vCPUs (AMD EPYC), summing to 66 s.", "BoltzTraP2, band interpolation and Boltzmann transport, 3 runs (4 atoms): from 5 s (2 bands, 45 irreducible k-points) to 9 s (3 bands, 220 irreducible k-points) on 4 vCPUs (Intel Xeon), summing to 20 s.", "Together these used 5.7 vCPU-minutes."]}}